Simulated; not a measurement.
{"formula": "Li2Tm3Ge3", "space_group": "Cmcm", "property": "electric field gradients and quadrupole couplings", "method": {"name": "r²SCAN", "program": "our DFT code", "known_error": "In our tests on 74 crystals, none a known magnet or with a U, 83 quadrupole couplings lay typically 10% from the measured ones, but small ones can be far off, and in four salts with nearly degenerate d orbitals Fe's Mössbauer splittings were mostly 1.6 to 3 times too large."}, "notes": ["The gradients are for atoms at rest. Vzz is the tensor's principal value of largest size. A coupling is the size of eQVzz/h, for the isotope's tabulated quadrupole moment Q (Stone, IAEA, INDC(NDS)-0833, 2021). A site's number counts its element's sites in the structure's order.", "The gradients are those of the magnetic state, whose order, uneven filling of the orbitals or slight distortion can give a site a gradient or an asymmetry that the structure's symmetry forbids. Where it makes a site's atoms differ, the largest is given. An NQR line leaves out the hyperfine field of that order, which would split it.", "In our tests on five metals of lanthanides with 4f in the core, each relaxed in both codes, our DFT code's and VASP's gradients at atoms other than the lanthanide and Pt differed by up to a quarter, and small ones and their asymmetries by more.", "Any hyperfine field from the 4f moments of Tm is left out.", "The remaining notes are on the crystal's structure and ground state.", "Tm is calculated as trivalent, with its 4f electrons held in the core, so their moment and levels are left out. Its PAW file is pslibrary's, regenerated with an added f projector that was set by agreement with VASP.", "r²SCAN can give a metal moments that are too large, or that the real one lacks, and can choose the wrong order."], "caution": "Some of these results are doubtful; see the notes after them.", "structure": {"cell": {"a": 4.146, "b": 11.105, "c": 13.917}, "sites": [["Li", "8f", 0, 0.2205, 0.0788], ["Tm", "4c", 0, 0.6387, 0.25], ["Tm", "8f", 0, 0.0721, 0.617], ["Ge", "4c", 0, 0.3315, 0.25], ["Ge", "8f", 0, 0.4011, 0.5452]], "relaxed_in": "r²SCAN", "starting_structure": "a calculated one from the Materials Project"}, "values": {"sites": {"Li": {"Vzz_1e21_V_per_m2": -0.05, "asymmetry": 0.55, "Vzz_axis": "at 55° to its shortest bond (to Ge)", "isotope": "7Li", "quadrupole_coupling_size_MHz": 0.046, "highest_NQR_line_MHz": 0.024}, "Tm1": {"Vzz_1e21_V_per_m2": null}, "Tm2": {"Vzz_1e21_V_per_m2": null}, "Ge1": {"Vzz_1e21_V_per_m2": -4.41, "asymmetry": 0.64, "isotope": "73Ge", "quadrupole_coupling_size_MHz": 20.9, "highest_NQR_line_MHz": 3.37}, "Ge2": {"Vzz_1e21_V_per_m2": 13.3, "asymmetry": 0.1, "isotope": "73Ge", "quadrupole_coupling_size_MHz": 63.2, "highest_NQR_line_MHz": 10.5}}}, "ground_state": {"method": "r²SCAN", "program": "our DFT code", "energy_above_hull_meV_per_atom": 86, "magnetic_order_without_4f_moments": "ferromagnetic", "kind_of_order_is_decided_in_this_method": false}, "notes_on_the_results": {"notes": ["In 10²¹ V/m², Vzz comes out as −7.68 (asymmetry 0.76) at Tm1 and +13.6 (asymmetry 0.20) at Tm2. That isn't given as a value, since the 4f electrons are frozen as a round shell, which leaves out their own gradient.", "At Ge1 and Ge2, a coarser mesh of k-points may change the gradient by up to a quarter, or by 0.04 × 10²¹ V/m² where it is small.", "The remaining notes are on the crystal's structure and ground state.", "The magnetic order is undecided, since a rougher run with opposed spins, which are slight within the atomic spheres, ended near or below parallel spins and wasn't followed up."]}, "run_times": {"this_property": ["Our DFT code, r²SCAN single point with electric field gradients, 2 runs (16 atoms, spin-polarised): 53 s (288 k-points) and 2.1 min (648 k-points) on 16 vCPUs (AMD EPYC)."]}}